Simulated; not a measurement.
{"formula": "MoNiP", "space_group": "P-62m", "property": "vacancy", "of": {"defect": "P vacancy", "site": ["P", "2d", "1/3", "2/3", 0.5], "charge": 0}, "method": {"name": "r²SCAN supercell, relaxed in a fixed cell", "program": "dft", "known_error": "In 25 pure metals the vacancy's energy was 0.3 eV from the measured one on average and up to 1.1 eV off; no alloy or metallic compound was checked, and of magnetic compounds only two oxides, whose O vacancies were 0.3 and 0.9 eV too high."}, "notes": ["It is in a supercell of 54 atoms that repeats every 9.5 Å.", "In the compound the chemical potential of P is at most its element's, and wherever it is lower, the vacancy costs less by as much.", "An element's sites are numbered in the order in which the structure lists them."], "caution": "The crystal's structure or ground state is in some doubt; see the notes after the results.", "values": {"formation_energy_with_its_atom_put_in_its_element_eV": 2.94, "the_same_with_no_atom_moved_eV": 3.16, "element_as": "black P (space group Cmce; measured enthalpies usually start from red P or else from white P, which lies higher)", "change_of_net_moment_muB": 0.0}, "structure": {"cell": {"a": 5.809, "c": 3.735}, "sites": [["Mo", "3f", 0.414, 0, 0], ["Ni", "3g", 0.7492, 0, 0.5], ["P", "1a", 0, 0, 0], ["P", "2d", "1/3", "2/3", 0.5]], "relaxed_in": "r²SCAN", "starting_structure": "a measured one from the Crystallography Open Database"}, "ground_state": {"method": "r²SCAN", "program": "dft", "energy_above_hull_meV_per_atom": 0, "magnetic_order": "none"}, "notes_on_the_results": {"notes": ["Of the sites that DFT relaxed, the cheapest is P2.", "Relaxing moves the nearest atoms: 3 Ni by under 0.01 Å; 6 Mo by 0.08 Å inwards.", "A learned potential (PET-OMat) gave DFT its first guesses, and found no other low minimum by pushing the atoms around this vacancy. Also relaxed: P1, 0.31 eV higher (its largest move is Mo's 0.12 Å). That comparison is only on the relaxation's coarser k-points.", "The remaining notes are on the crystal's structure and ground state.", "Learned potentials relaxed some other structures of this formula and put them higher, and DFT didn't calculate them, so one may still be lower."]}, "run_times": {"this_property": ["The learned potential PET-OMat, relaxations of a supercell with a vacancy (53 atoms, 2 defect positions): 43 s on 16 vCPUs (AMD EPYC).", "r²SCAN relaxation in a fixed cell, 3 runs (3×3×3 k-mesh): from 26 s (53 atoms, 4 steps) to 47 s (54 atoms, 5 steps) on 16 vCPUs (AMD EPYC), summing to 99 s.", "r²SCAN single point, 6 runs (53 atoms): from 15 s (3×3×3 k-mesh) to 82 s (6×6×6 k-mesh) on 16 vCPUs, summing to 5.0 min.", "r²SCAN single point, 3 runs: from 11 s (9 atoms, 162 k-points) to 45 s (53 atoms, 3×3×3 k-mesh) on 4 vCPUs (AMD EPYC), summing to 90 s.", "Together these used 2.1 vCPU-hours.", "Its runs, timed or not, include those on the perfect crystal, but not any shared ones behind its element's energy."]}}